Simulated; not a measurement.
{"formula": "La2PdSn3", "space_group": "Cm", "property": "orbital make-up of the electronic states", "method": {"name": "r²SCAN, with Löwdin's projections of the states", "program": "our DFT code", "known_error": "In our tests on 61 crystals, our DFT code and VASP agreed within 0.05 eV on a centre and 1 point on a share nine times in ten, but another choice of orbitals often changes a share by 10 to 60% of itself, and typically moves a centre by 0.1 eV, or by 0.3 for an early metal's d and 0.7 for a metal's p."}, "notes": ["Our DFT code projects the states on free atoms' orbitals, made orthogonal by Löwdin's method, and our own script averages over energy, so counts and shares are approximate.", "A shell's centre is the mean energy of the middle 80% of its filled states, over all its element's atoms, and its marks are the means around their 10% and 90% points. Its count includes its share of the bonds, so a formally empty shell has one too.", "Energies are from the Fermi level, and states are counted down to −12 eV, or −17 for La 5d, Sn 5s and Sn 5p. A shell may have gaps between its marks, so its centre is a mean and needn't be a level. Weight in a distant band can pull a mark far out, and the centre too.", "Densities of states are of both spins, and are converged to about 5%, except beside narrow peaks and in dips. Those at the Fermi level are averaged over about 0.1 eV, so beside a steep edge they take in its tail.", "The rest of the states lies in shells that aren't named, such as most elements' outer s, or in no orbital, as between the atoms. Most metals' empty p shells aren't projected on, so their neighbours' counts and shares take in part of that weight.", "The d shell of La is wide enough to take in part of the neighbours' states, so its weight in the filled states and at the Fermi level can be too high.", "The f shell of La is empty in the free atom, so its count is mixed in from other states, and its weight in the filled states and at the Fermi level depends much on the projection.", "These states are calculated without spin–orbit coupling, which would split Sn 5p."], "structure": {"cell": {"a": 11.638, "b": 4.746, "c": 7.654, "beta": 130.59}, "sites": [["La", "2a", 0, 0, 0], ["La", "2a", 0.1163, 0, 0.6359], ["Pd", "2a", 0.3832, 0, 0.2128], ["Sn", "2a", 0.3878, 0, 0.5815], ["Sn", "2a", 0.6772, 0, 0.4099], ["Sn", "2a", 0.7437, 0, 0.0669]], "relaxed_in": "r²SCAN", "starting_structure": "a calculated one from the Alexandria database"}, "values": {"filled_shells": {"La 5d": {"electrons_per_atom": 2.2, "centre_eV": -2.02, "lower_mark_eV": -6.6, "upper_mark_eV": -0.3}, "La 4f": {"electrons_per_atom": 0.1, "centre_eV": -1.47, "lower_mark_eV": -4.6, "upper_mark_eV": -0.2}, "Pd 4d": {"electrons_per_atom": 9.3, "centre_eV": -3.18, "lower_mark_eV": -4.0, "upper_mark_eV": -1.9}, "Sn 5s": {"electrons_per_atom": 1.4, "centre_eV": -7.41, "lower_mark_eV": -9.2, "upper_mark_eV": -3.3}, "Sn 5p": {"electrons_per_atom": 2.6, "centre_eV": -2.5, "lower_mark_eV": -5.5, "upper_mark_eV": -0.6}}, "states_at_the_fermi_level_per_eV_per_atom": 0.52, "mean_states_per_eV_per_atom_in_ranges_from_the_fermi_level": {"−1.5 to 0 eV": 0.61, "−0.3 to 0 eV": 0.54, "0 to 0.3 eV": 0.6, "0 to 1.5 eV": 0.66}, "shares_at_the_fermi_level_percent": {"La 5d": 49, "Sn 5p": 31, "Pd 4d": 6, "La 4f": 5, "Sn 5s": 4, "the rest": 6}, "states_at_the_fermi_level_per_eV_per_atom_of_its_element": {"La 5d": 0.77, "La 4f": 0.086, "Pd 4d": 0.18, "Sn 5s": 0.037, "Sn 5p": 0.33}}, "ground_state": {"method": "r²SCAN", "program": "our DFT code", "energy_above_hull_meV_per_atom": 64, "magnetic_order": "none"}, "notes_on_the_results": {"notes": ["Within 1.5 eV of the Fermi level the density of states, per eV and atom and averaged over about 0.1 eV, is highest (1.29) at the upper end of that range. Within 1.5 eV of the Fermi level it is lowest (0.29) at −1.20 eV."]}, "run_times": {"this_property": ["Our DFT code, r²SCAN single point with density of states (6 atoms, 9×9×9 k-mesh, 16×16×16 k-mesh for the density of states): 88 s on 16 vCPUs (AMD EPYC)."]}}